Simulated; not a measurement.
{"formula": "FePd", "space_group": "Pmma", "property": "electric field gradients and quadrupole couplings", "method": {"name": "r²SCAN", "program": "our DFT code", "known_error": "In our tests on 74 crystals, none a known magnet or with a U, 83 quadrupole couplings lay typically 10% from the measured ones, but small ones can be far off, and in four salts with nearly degenerate d orbitals Fe's Mössbauer splittings were mostly 1.6 to 3 times too large."}, "notes": ["The gradients are for atoms at rest. Vzz is the tensor's principal value of largest size. A coupling is the size of eQVzz/h, for the isotope's tabulated quadrupole moment Q (Stone, IAEA, INDC(NDS)-0833, 2021).", "The gradient at Pd is what is left of large parts that cancel. In our repeats of gradients over 0.3 × 10²¹ V/m² that passed our other checks, our DFT code's and VASP's sizes differed by over a quarter at 3 of 36 sites of Pd and 12 of 55 of Pt.", "The gradients are those of the magnetic state, whose order, uneven filling of the orbitals or slight distortion can give a site a gradient or an asymmetry that the structure's symmetry forbids. Where it makes a site's atoms differ, the largest is given. An NQR line leaves out the hyperfine field of that order, which would split it.", "The remaining notes are on the crystal's structure and ground state.", "r²SCAN puts the magnetic metals Cr, Fe and Co too low in energy beside many of their compounds, so one that has been made can seem unstable, most of all where that element is among its competing phases.", "r²SCAN can give a metal moments that are too large, or that the real one lacks, and can choose the wrong order."], "caution": "Some of these results are doubtful; see the notes after them.", "structure": {"cell": {"a": 4.454, "b": 2.684, "c": 4.614}, "sites": [["Fe", "2e", 0.25, 0, 0.1856], ["Pd", "2f", 0.25, 0.5, 0.6884]], "relaxed_in": "r²SCAN", "starting_structure": "a calculated one from the Alexandria database"}, "values": {"sites": {"Fe": {"Vzz_1e21_V_per_m2": -4.02, "asymmetry": 0.43}, "Pd": {"Vzz_1e21_V_per_m2": -1.8, "asymmetry": 0.85, "Vzz_axis": "along b (towards a neighbouring Pd)", "isotope": "105Pd", "quadrupole_coupling_size_MHz": 28.7, "highest_NQR_line_MHz": 7.79}}}, "ground_state": {"method": "r²SCAN", "program": "our DFT code", "energy_above_hull_meV_per_atom": 44, "magnetic_order": "ferromagnetic"}, "notes_on_the_results": {"notes": ["By Löwdin's projections, Pd's d orbitals hold 9.35 electrons, and dxy + dx²−y² − (dxz + dyz)/2 − dz² is +0.01, with z along the axis of Vzz. These counts move charge from anions to cations, so they compare only between sites with like neighbours, and to about 0.03 electron. A positive imbalance makes Vzz more positive, but uneven p orbitals, which aren't counted, often outweigh it.", "At Fe, a coarser mesh of k-points may change the gradient by up to a quarter, or by 0.04 × 10²¹ V/m² where it is small.", "Where the asymmetry is near 1, Vzz's sign and axis say little.", "The remaining notes are on the crystal's structure and ground state.", "Another structure of this formula, one from the Materials Project in space group P4/mmm, lies 37 meV per atom below the crystal."]}, "run_times": {"this_property": ["Our DFT code, r²SCAN single point with electric field gradients, 2 runs (4 atoms, spin-polarised): 73 s (6,864 k-points) and 3.0 min (17,748 k-points) on 16 vCPUs (AMD EPYC).", "Our DFT code, r²SCAN single point (4 atoms, 3,872 k-points, spin-polarised): 50 s on 16 vCPUs (AMD EPYC).", "Together these used 81 vCPU-minutes."]}}